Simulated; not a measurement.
{"formula": "Ti2FeB2", "space_group": "P4/mbm", "property": "plasma frequency and Fermi velocity", "method": {"name": "r²SCAN", "program": "The DFT code and BoltzTraP2 26.3.1", "known_error": "In our tests on 28 metals, its plasma frequencies missed the measured ones by 13% in the median and were mostly too high, most of all in the magnets Fe and FeSn, at 1.7 and 2.6 times the measured."}, "notes": ["BoltzTraP2 interpolated the bands from 200 irreducible k-points. The sums over the Fermi surface are at 300 K, without spin–orbit coupling, averaged over magnetic domains. The plasma frequency is Drude's, unscreened. All electrons are taken to have one mean free path λ, which isn't calculated. Correlations that make electrons heavier are left out.", "These are the figures of the magnetic order that is given, and can change much with that order.", "The remaining notes are on the crystal's structure and ground state.", "r²SCAN puts the magnetic metals Cr, Fe and Co too low in energy beside many of their compounds, so one that has been made can seem unstable, most of all where that element is among its competing phases.", "r²SCAN can give a metal moments that are too large, or that the real one lacks, and can choose the wrong order."], "values": {"plasma_frequency_eV": 2.62, "rms_fermi_velocity_1e5_m_per_s": 2.65, "resistivity_times_mean_free_path_1e-16_ohm_m2": 21.6, "lowest_plasma_frequency_eV": 1.75, "highest_plasma_frequency_eV": 3.8, "resistivity_times_mean_free_path_along_best_axis_1e-16_ohm_m2": 11.9, "resistivity_times_mean_free_path_along_worst_axis_1e-16_ohm_m2": 36.9}, "structure": {"cell": {"a": 5.678, "c": 3.18}, "sites": [["Ti", "4g", 0.18, 0.68, 0], ["Fe", "2b", 0, 0, 0.5], ["B", "4h", 0.3886, 0.8886, 0.5]], "relaxed_in": "r²SCAN", "starting_structure": "a calculated one from the Alexandria database"}, "ground_state": {"method": "r²SCAN", "program": "dft", "energy_above_hull_meV_per_atom": 16, "magnetic_order": "antiferromagnetic"}, "notes_on_the_results": {"notes": ["The plasma frequency is 1.75 eV in the ab plane and 3.80 along c, with a root mean square of 2.62. On their own k-mesh, these sums have 0.38 states per eV and atom at the Fermi level.", "The resistivity times λ is 36.9 × 10⁻¹⁶ Ω m² in the ab plane and 11.9 along c, with a harmonic mean of 21.6."]}, "run_times": {"this_property": ["r²SCAN single point with band energies, 3 runs (20 atoms, 396 k-points, spin-polarised): from 44 s (bands at 74 k-points) to 62 s (bands at 320 k-points) on 16 vCPUs (AMD EPYC), summing to 2.5 min.", "BoltzTraP2, band interpolation and Boltzmann transport, 2 runs (20 atoms, 24 bands): 6 s (74 irreducible k-points) and 6 s (200 irreducible k-points) on 4 vCPUs (AMD EPYC).", "Together these used 41 vCPU-minutes."]}}